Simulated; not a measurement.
{"formula": "Pr2MoB2O9", "space_group": "P-1", "property": "point defect", "of": {"defect": "Mg on Pr's site", "site": ["Pr", "2i", 0.1304, 0.4204, 0.3145]}, "method": {"name": "HSE06 supercell at one k-point, with the atoms held where r²SCAN left them after a search in PBEsol, and corrected for its size", "program": "VASP 6.6.1, with our DFT code for the band gap and the permittivities, and pydefect 0.10.1 for the correction"}, "notes": ["Charges from +1 to −1 were calculated, in a supercell of 84 atoms whose images lie 10.0 Å apart. There, at one mean-value k-point, away from Γ, VASP relaxed nine defect structures with PBEsol, and then, with r²SCAN, the best at each charge that the defect held. A relaxation stops, often at its first step in the second functional, once it is predicted to gain under 4 meV more in the first or 8 meV in the second, and that gain is counted. One that runs out of steps may have up to 50 meV left. The size correction (after Kumagai and Oba) uses a static permittivity of 9.6 to 11.4 by axis. Of two sites it is on the one that is lowest at a charge of −1, by 0.05 eV in PBEsol. Its other charges were started only there, and on another site its levels may differ.", "A real Pr ion may take a hole itself, and turn tetravalent, so a state or level that has holes on other atoms may not be real.", "Only the nearest neighbours are listed, so longer bonds may be left out.", "In such a compound of Mo, HSE06's gap may be too wide as well as too narrow, and the levels' depths err with it.", "The remaining notes are on the crystal's structure and ground state.", "Pr is calculated as trivalent, with its 4f electrons held in the core, so their moment and levels are left out. Its PAW file is pslibrary's, regenerated with an added f projector that was set by agreement with VASP.", "Pr's filled 4f level can really lie above the anions' bands, and narrow the gap greatly.", "The gap in r²SCAN is usually too narrow, unless a real 4f level lies inside it."], "caution": "Some of these results are doubtful; see the notes after them.", "structure": {"cell": {"a": 5.311, "b": 7.036, "c": 10.633, "alpha": 74.89, "beta": 76.24, "gamma": 73.38}, "sites": [["Pr", "2i", 0.1304, 0.4204, 0.3145], ["Pr", "2i", 0.3449, 0.2948, 0.9519], ["Mo", "2i", 0.4666, 0.7905, 0.4193], ["B", "2i", 0.0425, 0.9114, 0.1369], ["B", "2i", 0.2386, 0.7483, 0.8443], ["O", "2i", 0.0248, 0.7182, 0.1448], ["O", "2i", 0.0471, 0.6444, 0.8599], ["O", "2i", 0.1904, 0.9569, 0.8151], ["O", "2i", 0.1925, 0.3165, 0.5567], ["O", "2i", 0.2663, 0.9754, 0.0765], ["O", "2i", 0.2677, 0.7093, 0.5697], ["O", "2i", 0.3595, 0.0552, 0.378], ["O", "2i", 0.4211, 0.6729, 0.2993], ["O", "2i", 0.4897, 0.6366, 0.8656]], "relaxed_in": "r²SCAN", "starting_structure": "a measured one from the Crystallography Open Database"}, "values": {"host_band_gap_eV": 4.73, "stable_charges": [0, -1], "transition_levels": [{"charges": "0/-1", "above_valence_band_eV": 0.85, "below_conduction_band_eV": 3.88}]}, "ground_state": {"method": "r²SCAN", "program": "our DFT code", "energy_above_hull_meV_per_atom": 0, "magnetic_order_without_4f_moments": "none"}, "notes_on_the_results": {"notes": ["VASP then ran HSE06 on two of the defect's structures and on the perfect cell, with the atoms held. Those are the states that were stable in r²SCAN or might become so, and the hybrid hasn't tested any other charge. The valence-band top is the perfect cell's highest level, moved by r²SCAN's step from its k-point to the true top, and the gap of 4.7 eV is HSE06's by our DFT code. The 4f electrons of Pr are held in the core, so any band edge, level or trapping that they would bring is left out.", "As the Fermi level rises through the gap, the defect's charge goes from 0 to −1. (0/−1) lies 0.85 eV above the valence-band top and 3.88 eV below the conduction-band bottom. No positive state was found to be stable in the gap.", "Counting from the valence-band top, the study from r²SCAN's energies, in the same gap, has (0/−1) at 0.95 eV.", "At a charge of −1, it has 5 O at 2.00 to 2.23 Å, where Pr had 8 O at 2.41 to 2.62 Å (of which 3 O are now 3.19 to 3.33 Å away), and lies 0.6 Å off the site. At a charge of 0, with one unpaired electron and 67% of the atoms' spin on one O, it has 4 O at 2.00 to 2.12 Å, where Pr had 8 O at 2.41 to 2.62 Å (of which 4 O are now 2.65 to 3.59 Å away), and lies 0.8 Å off the site.", "At a charge of 0, HSE06 leaves a force of 0.8 eV/Å, net of any in the perfect cell, on an atom, so that state might gain up to some tenths of an eV by relaxing."], "on_the_method": {"known_error": "Only two deep acceptors' levels were checked, which were 0.06 and 0.13 eV deeper than measured."}}, "run_times": {"this_property": ["Our DFT code, r²SCAN single point (28 atoms, 24 k-points): 22 s on 4 vCPUs (AMD EPYC).", "Our DFT code, HSE06 single point with band energies (28 atoms, 18 k-points, bands at 5 k-points): 2.9 min on 16 vCPUs (AMD EPYC).", "Our DFT code, r²SCAN single point with band energies (28 atoms, 64 k-points, bands at 4 k-points): 13 s on 16 vCPUs (AMD EPYC).", "Our DFT code, r²SCAN DFPT Γ-point phonons, permittivity and Born charges with their ground state (28 atoms, 24 k-points): 31 min on 16 vCPUs (AMD EPYC).", "pydefect, finite-size charge corrections, 9 runs: 2 to 3 s each on 4 vCPUs, summing to 21 s.", "Its runs, timed or not, include those on the perfect crystal, and the semilocal search for the defect's structures."]}}